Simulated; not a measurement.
{"formula": "PdBe", "space_group": "Pm-3m", "property": "surface energy and work function", "of": {"face": "(1 0 0)", "terminations": ["Be, with Pd at 1.41 Å beneath it as cut", "Pd, with Be at 1.41 Å beneath it as cut"]}, "method": {"name": "r²SCAN on a slab", "program": "dft", "known_error": "In our r²SCAN tests, work functions were 0.2 eV too low on average and up to 0.7 (37 faces of 16 crystals), and five elements' mean surface energies within 21% of measurement; compounds' are untested."}, "notes": ["The surface stress is rough: in our test on one face of a metal, it went from 0.8 to 1.9 N/m with the mesh and the thickness.", "The cut breaks 50.6 Pd–Be (2.44 Å), 12.6 Be–Be (2.81 Å) and 12.6 Pd–Pd (2.81 Å) bonds per nm², for the two new faces together.", "The slab's two sides differ, so its energy and stress are their means, and any pair of numbers is in the order of the terminations.", "The slab is bare and stoichiometric. A learned potential (PET-OMat) chose its cut and starting positions, from which r²SCAN relaxed it, with its middle held. A reconstruction may have been missed, and no other thickness was tried."], "values": {"mean_surface_energy_J_per_m2": 2.06, "work_function_eV": [3.22, 4.88], "mean_tensile_surface_stress_averaged_over_directions_N_per_m": 0.9, "outer_atoms_move_out_from_slab_middle_A": [{"Be": -0.29}, {"Pd": -0.02}]}, "structure": {"cell": {"a": 2.812}, "sites": [["Pd", "1a", 0, 0, 0], ["Be", "1b", 0.5, 0.5, 0.5]], "relaxed_in": "r²SCAN", "starting_structure": "a measured one from the Crystallography Open Database", "slab": {"atoms": 12, "thickness_A": 16.9, "surface_cell": {"a": 2.81, "b": 2.81, "gamma": 90.0}}}, "ground_state": {"method": "r²SCAN", "program": "dft", "energy_above_hull_meV_per_atom": 0, "magnetic_order": "none"}, "notes_on_the_results": {"notes": ["Another cut of this face gives 1.86 J/m²."]}, "run_times": {"this_property": ["The learned potential PET-OMat, first guess at the structure, which DFT may not use (2 atoms): 8 s on 4 vCPUs (AMD EPYC).", "The learned potential PET-OMat, screening and relaxations of candidate slabs, 3 runs (at most 112 atoms): from 16 s (1 face) to 43 s (7 faces) on 16 vCPUs (Intel Xeon), summing to 76 s.", "r²SCAN relaxation in a fixed cell, 2 runs (cell with vacuum): 18 s (16 atoms, 130 k-points, 5 steps) and 47 s (24 atoms, 91 k-points, 4 steps) on 4 vCPUs.", "r²SCAN single point, 4 runs: from 13 s (4 atoms, 4,800 k-points) to 1.7 min (16 atoms, 280 k-points, cell with vacuum) on 4 vCPUs, summing to 3.3 min.", "r²SCAN relaxation in a fixed cell, 3 runs (cell with vacuum): from 11 s (12 atoms, 169 k-points, 4 steps) to 57 s (40 atoms, 60 k-points, 5 steps) on 16 vCPUs (AMD EPYC), summing to 83 s.", "r²SCAN single point, 4 runs: from 10 s (2 atoms, 9,600 k-points) to 43 s (4 atoms, 4,480 k-points) on 4 vCPUs (AMD EPYC), summing to 1.8 min.", "r²SCAN single point, 2 runs (cell with vacuum): 21 s (20 atoms, 196 k-points) and 55 s (40 atoms, 112 k-points) on 16 vCPUs (AMD EPYC).", "Together these used 88 vCPU-minutes.", "These runs were for 5 cuts of its faces together."]}}